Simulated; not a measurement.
{"formula": "Sr4ScMoO8", "space_group": "P2/m", "property": "surface energy and band edges", "of": {"face": "(0 1 0)", "terminations": ["Sr2ScO2, with 2 O at 1.46 Å beneath it as cut", "2 O, with Sr2MoO2 at 1.38 Å beneath it as cut"]}, "method": {"name": "r²SCAN+U (U = 2.7 eV on Mo) on a slab", "program": "dft"}, "notes": ["The cut breaks 22.4 Sr–O (2.72 to 2.85 Å) and 5.6 Sc–O (2.06 Å) bonds per nm², for the two new faces together.", "The slab's two sides differ, so its energy and stress are their means, and any pair of numbers is in the order of the terminations.", "With a U, the d or f electrons at a face may have several states, and no other was sought.", "The slab is bare and stoichiometric. A learned potential (PET-OMat) chose its cut.", "The remaining notes are on the crystal's structure and ground state.", "The gap in r²SCAN+U may be too narrow, but a U on Mo or W can also open a gap in a crystal that is really a metal.", "r²SCAN+U can choose the wrong magnetic order, or give one to a crystal that really has none.", "A U can give moments to a compound with one d electron that really has none, as it does the metal SrVO₃, and VO₂, whose ions really pair.", "With a U, an order of the d orbitals can distort a crystal far more than it really does."], "caution": "Some of these results are doubtful; see the notes after them.", "values": {"mean_surface_energy_J_per_m2": null, "ionisation_energy_eV": null, "electron_affinity_eV": null}, "structure": {"cell": {"a": 5.594, "b": 5.672, "c": 6.946, "beta": 113.46}, "sites": [["Sr", "2m", 0.3542, 0, 0.7046], ["Sr", "2n", 0.1491, 0.5, 0.2939], ["Sc", "1a", 0, 0, 0], ["Mo", "1e", 0.5, 0.5, 0], ["O", "2m", 0.1695, 0, 0.3297], ["O", "2n", 0.3419, 0.5, 0.6805], ["O", "4o", 0.2574, 0.2566, 0.9963]], "relaxed_in": "r²SCAN+U (U = 2.7 eV on Mo)", "starting_structure": "a guess, made by putting other elements into another crystal's structure, and relaxing or resizing it with learned potentials", "slab": {"atoms": 84, "thickness_A": 17.0, "surface_cell": {"a": 5.59, "b": 12.74, "gamma": 90.3}}}, "ground_state": {"method": "r²SCAN+U", "program": "dft", "energy_above_hull_meV_per_atom": 7, "magnetic_order": "antiferromagnetic", "kind_of_order_is_decided_in_this_method": false}, "notes_on_the_results": {"notes": ["Those differ slightly, which adds to the error of any difference between the runs, and can by itself fail a check.", "As cut, the slab seems to have an electric field inside, from a polar cut or from charge that passes between its sides, and it wasn't relaxed. Another termination of this face needn't have one. Such a field tilts a slab's levels, and makes its energy depend on its thickness. So its figures are unreliable, and none is given as a value.", "The remaining notes are on the crystal's structure and ground state.", "The crystal's structure is within 0.1 Å of space group Cmmm.", "The crystal's relaxation began in space group Cmmm with 14 atoms in the primitive cell, and didn't keep that symmetry.", "The magnetic order is undecided, since the lowest states are too close to rank with confidence.", "The gap depends on the order: in r²SCAN+U and on the same k-points, another state, with a net moment of 1.0 μB per formula unit, has a gap that is 0.11 eV narrower."], "on_the_method": {"known_error": "None applies, since it gives no value."}}, "run_times": {"this_property": ["The learned potential PET-OMat, first guess at the structure, which DFT may not use (28 atoms): 8 s on 4 vCPUs (Intel Xeon).", "The learned potential PET-OMat, screening and relaxations of candidate slabs, 5 runs: from 95 s (at most 96 atoms, 1 face) to 8.0 min (at most 96 atoms, 9 faces) on 16 vCPUs (AMD EPYC), summing to 22 min.", "r²SCAN+U relaxation in a fixed cell, 9 runs (spin-polarised): from 74 s (28 atoms, 16 k-points, cell with vacuum, 7 steps) to 33 min (140 atoms, 6 k-points, cell with vacuum, 23 steps) on 16 vCPUs (AMD EPYC), summing to 87 min.", "r²SCAN+U single point, 15 runs (spin-polarised): from 20 s (28 atoms, 9 k-points, cell with vacuum) to 32 min (84 atoms, 50 k-points, cell with vacuum) on 16 vCPUs (AMD EPYC), summing to 96 min.", "r²SCAN+U single point with band energies, 4 runs (spin-polarised): from 21 s (28 atoms, 60 k-points, bands at 1 k-point) to 18 min (140 atoms, 12 k-points, bands at 17 k-points, cell with vacuum) on 16 vCPUs (AMD EPYC), summing to 42 min.", "r²SCAN+U single point with band energies (28 atoms, 18 k-points, bands at 1 k-point, spin-polarised): 18 s on 4 vCPUs (AMD EPYC).", "HSE06 single point with band energies, 2 runs (28 atoms, 18 k-points, bands at 2 k-points, spin-polarised): 63 to 74 s each on 16 vCPUs (AMD EPYC).", "PBEsol+U single point, 2 runs (28 atoms, 8 k-points, spin-polarised): 14 to 16 s each on 4 vCPUs (AMD EPYC).", "PBEsol+U search for the lowest filling of the orbitals (28 atoms, 8 k-points, spin-polarised, light settings): 99 s on 4 vCPUs (AMD EPYC).", "HSE06 single point (28 atoms, 9 k-points, spin-polarised, cell with vacuum): 62 min on 16 vCPUs (AMD EPYC).", "r²SCAN+U single point, with its SCF unconverged (84 atoms, 18 k-points, spin-polarised, cell with vacuum): 25 min on 32 vCPUs (AMD EPYC).", "r²SCAN+U single point, out of memory (84 atoms, 18 k-points, spin-polarised, cell with vacuum): 7 s on 32 vCPUs (AMD EPYC).", "r²SCAN+U single point (84 atoms, 18 k-points, spin-polarised, cell with vacuum): 41 min on 32 vCPUs (AMD EPYC).", "Together these used 118 vCPU-hours.", "These runs were for 5 cuts of its faces together."]}}